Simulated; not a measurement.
{"formula": "Li2EuGeS4", "space_group": "I-42m", "property": "lattice thermal conductivity", "of": {"temperature_K": 600}, "method": {"name": "the phonons' Boltzmann equation with three-phonon, four-phonon and isotope scattering but none by spins, and wave-like tunnelling between branches, on forces from r²SCAN", "program": "The DFT code, phono3py 4.13 and FourPhonon 1.3, with our own scripts for the force constants", "known_error": "In our test of r²SCAN near 300 K on 7 crystals with such strongly damped phonons, it was typically a factor of 1.4 from the measured value, and mostly too low. None of those was a metal or a magnet, or held hydrogen."}, "notes": ["The conductivity is a mean over directions, for the perfect lattice as it is at 0 K, whether or not that survives to this temperature.", "The force constants were fitted to the forces in 68 randomly displaced supercells, with Born charges found by perturbation theory with PBEsol+U, on the crystal as relaxed in that, with a U of 8.8 eV on Eu.", "The forces are those of the antiferromagnetic state that was calculated, at 0 K. Heat that the spins carry is left out, and so is their scattering of phonons. That scattering would lower the lattice's part, above all where the spins are disordered. In our test at 300 K, MnF₂, MnO and MnTe, and NiO and Fe₂O₃ with a U, came out at 0.7 to 1.4 times their measured conductivities, but Cr₂O₃ at 3.4 times.", "The strongest bonds set the cubic forces' share, which says little of a loosely held atom.", "The carriers' medians are weighted by the heat that each mode carries, and that of the free path needn't be the product of the other two. These medians follow whichever modes still carry the heat, so more scattering can raise them.", "Branches are counted from the lowest at each wavevector.", "The phonons' mesh has 1,458 wavevectors, and a listed mode's share of the heat is that of all its equivalent wavevectors together. The modes nearest Γ also stand for the longer waves that the mesh misses, so their shares, and those of the lowest frequencies, depend on the mesh.", "Tunnelling between branches is in the conductivity, and is left out of the shares of the heat and of the medians.", "The heat capacity and the diffusivity too are the vibrations' alone.", "Wavevectors q are in the reciprocal axes of the conventional cell.", "The remaining notes are on the crystal's structure and ground state.", "r²SCAN can make the volume of a compound of divalent Eu 5% too small.", "r²SCAN puts europium's filled 4f states too high, so the real gap may be much wider than r²SCAN's.", "r²SCAN can choose the wrong magnetic order, or give one to a crystal that really has none."], "caution": "Some of these results are doubtful; see the notes after them.", "structure": {"cell": {"a": 6.539, "c": 7.691}, "sites": [["Li", "4d", 0, 0.5, 0.25], ["Eu", "2a", 0, 0, 0], ["Ge", "2b", 0, 0, 0.5], ["S", "8i", 0.1973, 0.1973, 0.336]], "relaxed_in": "r²SCAN", "starting_structure": "a measured one from the Crystallography Open Database"}, "values": {"conductivity_W_per_m_K": 1.3, "conductivity_by_axis_W_per_m_K": {"a": 1.3, "b": 1.3, "c": 1.2}, "isotopically_pure_conductivity_W_per_m_K": 1.3, "conductivity_in_100_nm_grains_W_per_m_K": 1.1, "conductivity_by_axis_within_one_100_nm_grain_W_per_m_K": {"a": 1.1, "b": 1.1, "c": 0.95}, "frequency_below_which_heat_is_carried_in_100_nm_grains_cm-1": {"50%": 57, "90%": 201}, "percent_of_heat_by_the_lowest_three_branches_in_100_nm_grains": 66, "lattice_thermal_diffusivity_mm2_per_s": 0.65, "isochoric_heat_capacity_MJ_per_m3_K": 1.95, "heat_carriers": {"median_free_path_nm": 8.5, "median_speed_km_per_s": 2.3, "median_lifetime_ps": 3.4, "percent_of_heat_capacity_that_carries_half_the_heat": 1.0}, "frequency_below_which_heat_is_carried_cm-1": {"50%": 51, "90%": 192}, "percent_of_heat_by_frequency_cm-1": {"0 to 25": 20, "25 to 50": 30, "50 to 75": 21, "75 to 100": 4, "100 to 125": 5, "125 to 150": 4, "150 to 175": 4, "175 to 200": 5, "200 to 225": 4, "over 225": 5}, "percent_of_heat_by_branch": {"1": 26, "2": 24, "3": 21, "4": 2, "5": 2, "6": 3, "7 to 24": 22}, "modes_that_carry_the_most_heat": [{"branch": 3, "at": "q = (1/9, 0, 1/9)", "equivalent_wavevectors": 8, "frequency_cm-1": 35, "speed_km_per_s": 4.5, "lifetime_ps": 8.3, "percent_of_heat": 3.4}, {"branch": 3, "at": "q = (1/9, 0, 0)", "equivalent_wavevectors": 4, "frequency_cm-1": 28, "speed_km_per_s": 4.7, "lifetime_ps": 12, "percent_of_heat": 3.3}, {"branch": 2, "at": "q = (0, 0, 1/9)", "equivalent_wavevectors": 2, "frequency_cm-1": 13, "speed_km_per_s": 2.7, "lifetime_ps": 66, "percent_of_heat": 2.5}, {"branch": 1, "at": "q = (0, 0, 1/9)", "equivalent_wavevectors": 2, "frequency_cm-1": 13, "speed_km_per_s": 2.7, "lifetime_ps": 66, "percent_of_heat": 2.5}, {"branch": 2, "at": "q = (1/9, 0, 1/9)", "equivalent_wavevectors": 8, "frequency_cm-1": 21, "speed_km_per_s": 2.8, "lifetime_ps": 14, "percent_of_heat": 2.3}, {"branch": 1, "at": "q = (1/9, 0, 0)", "equivalent_wavevectors": 4, "frequency_cm-1": 15, "speed_km_per_s": 2.7, "lifetime_ps": 24, "percent_of_heat": 2.2}, {"branch": 1, "at": "q = (1/9, 0, 1/9)", "equivalent_wavevectors": 8, "frequency_cm-1": 18, "speed_km_per_s": 2.4, "lifetime_ps": 18, "percent_of_heat": 2.1}, {"branch": 1, "at": "q = (1/9, 1/9, 0)", "equivalent_wavevectors": 4, "frequency_cm-1": 22, "speed_km_per_s": 2.6, "lifetime_ps": 26, "percent_of_heat": 1.9}], "heat_capacity_weighted_anharmonic_linewidth_percent_of_frequency": 5.7, "that_linewidth_without_four_phonon_scattering_percent": 3.4, "cubic_forces_at_classical_thermal_displacements_percent_of_harmonic": 27, "four_phonon_percent_of_heat_carrying_phonons_scattering": 12, "tunnelling_percent_of_conductivity": 17}, "ground_state": {"method": "r²SCAN", "program": "dft", "energy_above_hull_meV_per_atom": 0, "magnetic_order": "antiferromagnetic", "kind_of_order_is_decided_in_this_method": false}, "notes_on_the_results": {"notes": ["The conductivity would be 14% higher without four-phonon scattering, and unchanged in the relaxation-time approximation.", "Our own correction for the longest sound waves, which phono3py's mesh samples poorly, gives 9% of the conductivity.", "The grains' walls are taken to scatter every phonon. The conductivity in grains includes 0.21 W/(m K) of tunnelling, which was calculated again with the walls' scattering added to the modes' widths. The values by axis within one grain include tunnelling.", "Tunnelling isn't calculated again for the mean values without four-phonon scattering and with one isotope of each element, but is held at 0.21 W/(m K).", "By the fitted force constants, the lowest optical mode at Γ is 93 cm⁻¹, moving the atoms mostly perpendicular to c, with 56% of its kinetic energy on Eu, 25% on S and 17% on Ge; and the lowest mode of the waves that double the cell, at q = (1/2, 1/2, 0), is 58 cm⁻¹, moving the atoms mostly perpendicular to c, with 89% of its kinetic energy on Eu. A mode can be low because its atoms are heavy, so these shares needn't show which atom is held most loosely.", "At 600 K its phonons are strongly damped. Heat then also shifts their frequencies, which is left out, and can change the value by a third or more.", "A separate calculation of its harmonic spectrum, by frozen waves, found no imaginary mode at its own wavevectors.", "The remaining notes are on the crystal's structure and ground state.", "The magnetic order is undecided, since the lowest states are too close to rank with confidence."]}, "run_times": {"this_property": ["Drawing of randomly displaced supercells: 1 s on 4 vCPUs (AMD EPYC).", "r²SCAN single point, 72 runs (spin-polarised): from 38 s (48 atoms, 18 k-points) to 3.0 min (80 atoms, 36 k-points) on 16 vCPUs (AMD EPYC), summing to 87 min.", "PBEsol+U single point, 2 runs (16 atoms, spin-polarised): 14 s (36 k-points) and 23 s (128 k-points) on 4 vCPUs (AMD EPYC).", "PBEsol+U relaxation (16 atoms, 36 k-points, spin-polarised, 5 steps): 34 s on 4 vCPUs (AMD EPYC).", "PBEsol+U single point with band energies (16 atoms, 128 k-points, bands at 42 k-points, spin-polarised): 17 s on 16 vCPUs (AMD EPYC).", "PBEsol+U single point with band energies (16 atoms, 128 k-points, bands at 3 k-points, spin-polarised): 26 s on 4 vCPUs (AMD EPYC).", "PBEsol+U DFPT permittivity and Born charges with their ground state (16 atoms, 48 k-points, further k-points of its own for the field's response, spin-polarised): 33 s on 16 vCPUs (AMD EPYC).", "phono3py and FourPhonon, phonon Boltzmann transport with three-phonon scattering and randomly sampled four-phonon processes, after a fit of force constants to given forces (8 atoms, 1,458 three-phonon q-points): 5.2 min on 16 vCPUs (AMD EPYC).", "Together these used 25 vCPU-hours."]}}